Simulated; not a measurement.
{"formula": "Zr3Pd2In", "space_group": "P4/mmm", "property": "electric field gradients and quadrupole couplings", "method": {"name": "r²SCAN", "program": "our DFT code", "known_error": "In our tests on 74 crystals, 83 quadrupole couplings of various elements lay typically 10% from the measured ones, and within 25% four times in five, though small ones can be far off."}, "notes": ["The gradients are for atoms at rest. Vzz is the tensor's principal value of largest size. A coupling is the size of eQVzz/h, for the isotope's tabulated quadrupole moment Q (Stone, IAEA, INDC(NDS)-0833, 2021). A site's number counts its element's sites in the structure's order.", "Spin–orbit coupling is left out, which can move the gradients at and beside In. In our tests it moved some heavy elements' by next to nothing, and Bi's in Bi₂Se₃ by over half.", "The gradient at Pd is what is left of large parts that cancel. In our repeats of gradients over 0.3 × 10²¹ V/m² that passed our other checks, our DFT code's and VASP's sizes differed by over a quarter at 3 of 36 sites of Pd and 12 of 55 of Pt."], "caution": "Some of these results are doubtful; see the notes after them.", "values": {"sites": {"Zr1": {"Vzz_1e21_V_per_m2": -0.17, "asymmetry": 0.0, "isotope": "91Zr", "quadrupole_coupling_size_MHz": 0.717, "highest_NQR_line_MHz": 0.215}, "Zr2": {"Vzz_1e21_V_per_m2": 1.71, "asymmetry": 0.0, "isotope": "91Zr", "quadrupole_coupling_size_MHz": 7.28, "highest_NQR_line_MHz": 2.18}, "Pd": {"Vzz_1e21_V_per_m2": -1.13, "asymmetry": 0.0, "isotope": "105Pd", "quadrupole_coupling_size_MHz": 18.0, "highest_NQR_line_MHz": 5.39}, "In": {"Vzz_1e21_V_per_m2": -14.2, "asymmetry": 0.0, "Vzz_axis": "along c", "isotope": "115In", "quadrupole_coupling_size_MHz": 265, "highest_NQR_line_MHz": 44.1}}}, "structure": {"cell": {"a": 3.202, "c": 11.552}, "sites": [["Zr", "1a", 0, 0, 0], ["Zr", "2g", 0, 0, 0.3115], ["Pd", "2h", 0.5, 0.5, 0.1457], ["In", "1d", 0.5, 0.5, 0.5]], "relaxed_in": "r²SCAN", "starting_structure": "a calculated one from the Alexandria database"}, "ground_state": {"method": "r²SCAN", "program": "our DFT code", "energy_above_hull_meV_per_atom": 91, "magnetic_order": "none"}, "notes_on_the_results": {"notes": ["By Löwdin's projections, In's p orbital along the axis of Vzz holds 0.98 electrons, and the two across it 0.74 each on average. These counts move charge from anions to cations, so they compare only between sites with like neighbours, and to about 0.03 electron. In our tests such counts followed large changes of a gradient, but not always those of about 10%.", "At Zr1, Zr2 and Pd, a coarser mesh of k-points may change the gradient by up to a quarter, or by 0.04 × 10²¹ V/m² where it is small."]}, "run_times": {"this_property": ["Our DFT code, r²SCAN single point with electric field gradients (6 atoms, 3,240 k-points): 11 s on 16 vCPUs (AMD EPYC).", "Our DFT code, r²SCAN single point with electric field gradients (6 atoms, 1,568 k-points): 22 s on 4 vCPUs (AMD EPYC).", "Our DFT code, r²SCAN single point (6 atoms, 726 k-points): 16 s on 4 vCPUs (AMD EPYC).", "Together these used 5.5 vCPU-minutes."]}}